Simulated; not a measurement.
{"series": "Zn(iPr-amd)* → Zn* + iPr-amd* (iPr-amd is N,N'-diisopropylacetamidinate, C8H17N2), on the clean faces of conductors", "what_changes": "the face", "about": "These values are gathered from the members' own records, and the series may have further members that aren't given here. A pair of members is compared in the methods that have both. The methods disagree on it if two put it in opposite orders, each by more than any stated margin, and it's otherwise too close to tell if one is within that margin. Signs are counted likewise. A percentage is null where the mean size is within the margin. Agreement between methods doesn't show that they're right.", "quantities": [{"quantity": "the reaction's energy, in eV", "methods_and_checks": ["Plane-wave PAW DFT. rev-vdW-DF2 made the structures and vibrations, from starts that learned potentials proposed, and r²SCAN+rVV10, optB88-vdW and RPBE are single points on those structures. optB88-vdW is close kin to rev-vdW-DF2, so their agreement shows little, and RPBE has no dispersion, so it binds large fragments too weakly. A star marks what is adsorbed. Each fragment is alone in its cell on a clean face, where a film that grows is crowded and rough. Energies are electronic, with no zero-point energy unless they say so. Against 9 binding energies of H, O and small molecules on Ru, Rh and Ir, derived from measurements, the mean absolute error was 0.33 eV (29% of the mean size) in rev-vdW-DF2, 0.49 (43%) in r²SCAN+rVV10, 0.33 (29%) in optB88-vdW and 0.29 (25%) in RPBE. In rev-vdW-DF2, all of them were too strong. RPBE's error is mostly that of NH₃ and two alkanes, which it binds too weakly or not at all. In rev-vdW-DF2, 7 differences between them of over 0.2 eV (0.61 on average) were 25% off, and 100% had the right sign. So rev-vdW-DF2 missed our pass mark (0.2 eV and 25%, with differences under 50% off and 85% right in sign). Trends between faces are barely tested. No measured case had a halogen, a precursor or a large ligand, or was on Mo or a compound. In all 26 whole reactions that were checked against tabulated enthalpies (of metal halides, carbonyls and RuO₄), all four methods put the way from the gaseous precursor to the film too far uphill, by a mean 1.6 to 1.9 eV a molecule (47% to 57% of the mean size). Their spread doesn't show this error, and how it's shared among the steps is unknown."], "members": [{"member": "Co(0001)", "rev-vdW-DF2": -0.22, "r²SCAN+rVV10": -0.08, "optB88-vdW": -0.21, "RPBE": -0.06}, {"member": "Cu(111)", "rev-vdW-DF2": 0.37, "r²SCAN+rVV10": 0.4, "optB88-vdW": 0.39, "RPBE": 1.13}], "agreement": {"margin": 0.05, "all methods but RPBE": {"on_each_member's_sign": {"agree": 2, "disagree": 0}, "on_each_pair's_order": {"agree": 1, "disagree": 0}}, "all methods": {"on_each_member's_sign": {"agree": 2, "disagree": 0}, "on_each_pair's_order": {"agree": 1, "disagree": 0}}, "r²SCAN+rVV10 against rev-vdW-DF2": {"on_each_member's_sign": {"agree": 2, "disagree": 0}, "on_each_pair's_order": {"agree": 1, "disagree": 0}, "mean_difference": 0.085, "mean_absolute_difference_as_percent_of_the_mean_size": 28.8, "mean_absolute_difference_in_changes_between_members_as_percent_of_their_mean_size": 18.6}, "optB88-vdW against rev-vdW-DF2": {"on_each_member's_sign": {"agree": 2, "disagree": 0}, "on_each_pair's_order": {"agree": 1, "disagree": 0}, "mean_difference": 0.015, "mean_absolute_difference_as_percent_of_the_mean_size": 5.1, "mean_absolute_difference_in_changes_between_members_as_percent_of_their_mean_size": 1.7}, "RPBE against rev-vdW-DF2": {"on_each_member's_sign": {"agree": 2, "disagree": 0}, "on_each_pair's_order": {"agree": 1, "disagree": 0}, "mean_difference": 0.46, "mean_absolute_difference_as_percent_of_the_mean_size": 155.9, "mean_absolute_difference_in_changes_between_members_as_percent_of_their_mean_size": 101.7}}}, {"quantity": "the barrier, as the rise from the reactants to the highest of them, the top and the products, in eV", "methods_and_checks": ["Plane-wave PAW DFT. rev-vdW-DF2 made the structures and vibrations, from starts that learned potentials proposed, and r²SCAN+rVV10, optB88-vdW and RPBE are single points on those structures. optB88-vdW is close kin to rev-vdW-DF2, so their agreement shows little, and RPBE has no dispersion, so it binds large fragments too weakly. A star marks what is adsorbed. Each fragment is alone in its cell on a clean face, where a film that grows is crowded and rough. Energies are electronic, with no zero-point energy unless they say so. Against 15 barriers of small molecules on Ru, Rh, Ir and NiAl, derived from measurements (three are those of functionals that match molecular beams, one of them RPBE), the mean absolute error was 0.41 eV (46% of the mean size) in rev-vdW-DF2, 0.50 (55%) in r²SCAN+rVV10, 0.35 (39%) in optB88-vdW and 0.16 (18%) in RPBE. On average rev-vdW-DF2 put the 7 from the gas 0.56 eV (77%) too low, the 5 splittings on the surface 0.29 eV (31%) too low and the 3 recombinations 0.28 eV (22%) too high. In rev-vdW-DF2, 29 differences between them of over 0.2 eV (0.87 on average) were 58% off, and 86% had the right sign. So rev-vdW-DF2 missed our pass mark (0.2 eV and 25%, with differences under 50% off and 85% right in sign). RPBE met it. Trends between faces are barely tested. No measured case had a halogen, a precursor or a large ligand, or was on Mo or a silicide. In all 26 whole reactions that were checked against tabulated enthalpies (of metal halides, carbonyls and RuO₄), all four methods put the way from the gaseous precursor to the film too far uphill, by a mean 1.6 to 1.9 eV a molecule (47% to 57% of the mean size). Their spread doesn't show this error, and how it's shared among the steps is unknown."], "members": [{"member": "Co(0001)", "note": "The top changes the cell's moment by -1.5 μB in rev-vdW-DF2, but by +0.7 in r²SCAN+rVV10, so their magnetic states may differ.", "rev-vdW-DF2": 0.37, "r²SCAN+rVV10": 0.54, "optB88-vdW": 0.43, "RPBE": 0.84}, {"member": "Cu(111)", "note": "On a rigid slab the saddle has no imaginary mode, so its lowest one is left out of the rates.", "rev-vdW-DF2": 0.49, "r²SCAN+rVV10": 0.51, "optB88-vdW": 0.49, "RPBE": 1.33}], "agreement": {"margin": 0.05, "all methods but RPBE": {"on_each_member's_sign": {"agree": 2, "disagree": 0}, "on_each_pair's_order": {"agree": 0, "disagree": 0, "too_close_to_tell": 1}}, "all methods": {"on_each_member's_sign": {"agree": 2, "disagree": 0}, "on_each_pair's_order": {"agree": 0, "disagree": 0, "too_close_to_tell": 1}}, "r²SCAN+rVV10 against rev-vdW-DF2": {"on_each_member's_sign": {"agree": 2, "disagree": 0}, "on_each_pair's_order": {"agree": 0, "disagree": 0, "too_close_to_tell": 1}, "mean_difference": 0.095, "mean_absolute_difference_as_percent_of_the_mean_size": 22.1, "mean_absolute_difference_in_changes_between_members_as_percent_of_their_mean_size": 125.0}, "optB88-vdW against rev-vdW-DF2": {"on_each_member's_sign": {"agree": 2, "disagree": 0}, "on_each_pair's_order": {"agree": 1, "disagree": 0}, "mean_difference": 0.03, "mean_absolute_difference_as_percent_of_the_mean_size": 7.0, "mean_absolute_difference_in_changes_between_members_as_percent_of_their_mean_size": 50.0}, "RPBE against rev-vdW-DF2": {"on_each_member's_sign": {"agree": 2, "disagree": 0}, "on_each_pair's_order": {"agree": 1, "disagree": 0}, "mean_difference": 0.655, "mean_absolute_difference_as_percent_of_the_mean_size": 152.3, "mean_absolute_difference_in_changes_between_members_as_percent_of_their_mean_size": 308.3}}}]}